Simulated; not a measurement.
{"formula": "Mg3CoPd2In3", "space_group": "P-62m", "property": "electric field gradients and quadrupole couplings", "method": {"name": "r²SCAN", "program": "our DFT code", "known_error": "In our tests on 74 crystals, none a known magnet or with a U, 83 quadrupole couplings lay typically 10% from the measured ones, but small ones can be far off, and in four salts with nearly degenerate d orbitals Fe's Mössbauer splittings were mostly 1.6 to 3 times too large."}, "notes": ["The gradients are for atoms at rest. Vzz is the tensor's principal value of largest size. A coupling is the size of eQVzz/h, for the isotope's tabulated quadrupole moment Q (Stone, IAEA, INDC(NDS)-0833, 2021).", "Spin–orbit coupling is left out, which can move the gradients at and beside In. In our tests it moved some heavy elements' by next to nothing, and Bi's in Bi₂Se₃ by over half.", "The gradient at Pd is what is left of large parts that cancel. In our repeats of gradients over 0.3 × 10²¹ V/m² that passed our other checks, our DFT code's and VASP's sizes differed by over a quarter at 3 of 36 sites of Pd and 12 of 55 of Pt.", "The remaining notes are on the crystal's structure and ground state.", "r²SCAN puts the magnetic metals Cr, Fe and Co too low in energy beside many of their compounds, so one that has been made can seem unstable, most of all where that element is among its competing phases.", "r²SCAN can give a metal moments that are too large, or that the real one lacks, and can choose the wrong order."], "caution": "Some of these results are doubtful; see the notes after them.", "structure": {"cell": {"a": 7.644, "c": 3.22}, "sites": [["Mg", "3f", 0.3897, 0, 0], ["Co", "1a", 0, 0, 0], ["Pd", "2d", "1/3", "2/3", 0.5], ["In", "3g", 0.724, 0, 0.5]], "relaxed_in": "r²SCAN", "starting_structure": "a calculated one from the Alexandria database"}, "values": {"sites": {"Mg": {"Vzz_1e21_V_per_m2": -0.57, "asymmetry": 0.65, "isotope": "25Mg", "quadrupole_coupling_size_MHz": 2.73, "highest_NQR_line_MHz": 0.766}, "Co": {"Vzz_1e21_V_per_m2": 7.4, "asymmetry": 0.12, "isotope": "59Co", "quadrupole_coupling_size_MHz": 75.2, "highest_NQR_line_MHz": 16.1}, "Pd": {"Vzz_1e21_V_per_m2": -0.4, "asymmetry": 0.73, "isotope": "105Pd", "quadrupole_coupling_size_MHz": 6.39, "highest_NQR_line_MHz": 1.77}, "In": {"Vzz_1e21_V_per_m2": -9.35, "asymmetry": 0.29, "Vzz_axis": "at right angles to c", "isotope": "115In", "quadrupole_coupling_size_MHz": 175, "highest_NQR_line_MHz": 28.9}}}, "ground_state": {"method": "r²SCAN", "program": "our DFT code", "energy_above_hull_meV_per_atom": 66, "magnetic_order": "antiferromagnetic"}, "notes_on_the_results": {"notes": ["By Löwdin's projections, In's p orbital along the axis of Vzz holds 0.99 electrons, and the two across it 0.88 each on average. These counts move charge from anions to cations, so they compare only between sites with like neighbours, and to about 0.03 electron. In our tests an imbalance of under 0.2 electron followed the gradient poorly.", "At Mg, Co and Pd, a coarser mesh of k-points may change the gradient by up to a quarter, or by 0.04 × 10²¹ V/m² where it is small.", "The gradients are those of the magnetic state, whose order, uneven filling of the orbitals or slight distortion can give a site a gradient or an asymmetry that the structure's symmetry forbids. Where it makes a site's atoms differ, the largest is given. Vzz runs from −0.57 to −0.52 at Mg. An NQR line leaves out the hyperfine field of that order, which would split it.", "The remaining notes are on the crystal's structure and ground state.", "In its magnetic order, a distortion shifts atoms by up to 0.01 Å, which is averaged out in the structure that is given."]}, "run_times": {"this_property": ["Our DFT code, r²SCAN single point with electric field gradients, 2 runs (18 atoms, spin-polarised): 1.7 min (300 k-points) and 2.7 min (600 k-points) on 16 vCPUs (AMD EPYC).", "Our DFT code, r²SCAN single point (18 atoms, 512 k-points, spin-polarised): 2.8 min on 16 vCPUs (AMD EPYC).", "Together these used 1.9 vCPU-hours."]}}